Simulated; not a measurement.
{"formula": "MoF4", "space_group": "P1", "property": "band gap", "method": {"name": "HSE06, without phonons or spin–orbit coupling", "program": "dft", "known_error": "In our one test on a magnet of a 4d or 5d metal HSE06's gap was about 2 eV wider than the measured one, and in 44 magnetic insulators of 3d metals it missed by 0.7 eV on average."}, "notes": ["Those differ slightly, which adds to the error of any difference between the runs, and can by itself fail a check.", "Whether the gap is direct is judged in the zone of the magnetic cell, which is twice as large as the crystal's primitive cell and folds its bands.", "Excitations within a partly filled d shell can absorb light far below this gap.", "An atomic sphere holds only a third to three quarters of a 4d or 5d ion's spin.", "The remaining notes are on the crystal's structure and ground state.", "r²SCAN+U+rVV10 can choose the wrong magnetic order, or give one to a crystal that really has none."], "caution": "The crystal's structure or ground state is in some doubt; see the notes after the results.", "values": {"band_gap_eV": 2.98, "gap_type": "direct", "least_direct_gap_eV": 2.98, "sizes_of_the_largest_moments_within_atomic_spheres_μB": {"Mo": 1.0}}, "structure": {"cell": {"a": 4.915, "b": 5.225, "c": 5.574, "alpha": 117.47, "beta": 102.42, "gamma": 90.01}, "sites": [["Mo", "1a", 0, 0, 0], ["Mo", "1a", 0.4451, 0.5024, 0.0048], ["F", "1a", 0.1661, 0.6352, 0.7659], ["F", "1a", 0.1656, 0.136, 0.7656], ["F", "1a", 0.2741, 0.3773, 0.2508], ["F", "1a", 0.287, 0.8777, 0.251], ["F", "1a", 0.6153, 0.3559, 0.7105], ["F", "1a", 0.6915, 0.8492, 0.6977], ["F", "1a", 0.7554, 0.3244, 0.1664], ["F", "1a", 0.7676, 0.8293, 0.1669]], "relaxed_in": "r²SCAN+U+rVV10 (U = 2.7 eV on Mo)", "starting_structure": "a calculated one from the Materials Project"}, "ground_state": {"method": "r²SCAN+U+rVV10", "program": "dft", "energy_above_hull_meV_per_atom": 22, "band_gap_eV": 2.57, "magnetic_order": "antiferromagnetic"}, "notes_on_the_results": {"notes": ["The remaining notes are on the crystal's structure and ground state.", "The crystal's relaxation moved far from the starting structure.", "The crystal's structure is within 0.1 Å of space group Cm.", "Another structure of this formula, one built by analogy with a form of CrF₄, in space group C2/c, lies 8 meV per atom below the crystal.", "The gap in r²SCAN+U+rVV10 may be too narrow, but a U on Mo or W can also open a gap in a crystal that is really a metal.", "A U works against bonds between atoms of Mo or W, and favours moments in their place: in our tests with r²SCAN, it removed the pairs of MoO₂'s measured structure, and took the real La₂Mo₂O₇ from 9 to 67 meV per atom above the hull. Here such atoms have moments and lie near enough to bond, so those moments, the structure and any gap may be false, and the crystal may seem more stable than it is."]}, "run_times": {"this_property": ["HSE06 single point with band energies (20 atoms, 32 k-points, bands at 4 k-points, spin-polarised): 60 s on 16 vCPUs (AMD EPYC).", "PBEsol+U single point, 2 runs (20 atoms, 12 k-points, spin-polarised): 11 to 12 s each on 4 vCPUs (AMD EPYC).", "PBEsol+U search for the lowest filling of the orbitals (20 atoms, 12 k-points, spin-polarised, light settings): 20 s on 4 vCPUs (AMD EPYC).", "HSE06 single point with band energies (20 atoms, 32 k-points, bands at 4 k-points, spin-polarised): 6.3 min on 16 vCPUs (AMD EPYC).", "Together these used 2.0 vCPU-hours."]}}